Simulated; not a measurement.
{"material": "amorphous Ge₃₂S₆₈", "nominal_atomic_percent": {"Ge": 32.0, "S": 68.0}, "how_its_cells_were_made": "A learned potential (a NEP) cooled 6 melts of about 100 atoms (starting temperature 1200 K) at 0.7 K/ps, under 0.3 GPa, and another, PET-MAD, annealed them. VASP, in r²SCAN+rVV10 without spin, then relaxed each glass's atoms and volume at 0 K. The melts were cooled under a load, which was chosen to bring six trial glasses near their measured densities. So fast a quench leaves more disorder than a real glass has, and the composition may really crystallise or unmix.", "cell": "Number 6 of 6. One cell's values scatter about the glass's.", "atoms_in_the_cell": {"Ge": 32, "S": 68}, "structure": {"method": "A learned potential's quench, last relaxed in r²SCAN+rVV10 by our DFT code.", "cubic_cell_side_angstrom": 14.21, "positions_angstrom": {"Ge": [[13.31, 13.64, 0.2], [4.47, 8.83, 0.29], [3.97, 5.38, 13.5], [6.21, 4.54, 0.94], [3.46, 3.85, 6.93], [0.06, 9.79, 3.75], [12.14, 2.58, 13.45], [8.06, 1.04, 10.37], [4.67, 12.25, 0.81], [7.13, 13.32, 4.88], [10.19, 9.09, 12.58], [13.49, 12.76, 5.65], [0.45, 12.76, 8.9], [12.36, 2.01, 2.49], [5.72, 8.74, 9.14], [1.84, 0.77, 6.59], [8.81, 10.95, 4.8], [10.3, 8.61, 5.59], [12.56, 7.23, 11.65], [5.36, 1.23, 5.84], [9.8, 2.1, 8.16], [2.28, 10.02, 10.01], [3.04, 7.35, 8.1], [2.8, 10.29, 2.83], [8.44, 7.78, 9.6], [2.68, 4.53, 10.15], [11.69, 1.96, 5.97], [7.3, 10.59, 13.85], [13.66, 4.59, 10.99], [9.32, 3.43, 1.04], [0.08, 11.91, 12.29], [6.42, 13.74, 12.34]], "S": [[0.69, 4.31, 9.18], [2.74, 3.91, 12.3], [12.78, 11.53, 13.89], [4.45, 8.83, 2.52], [2.52, 12.16, 9.44], [1.29, 8.69, 8.49], [3.63, 10.76, 13.74], [0.28, 6.26, 12.22], [13.53, 2.53, 11.73], [12.72, 11.34, 4.1], [11.57, 0.44, 13.49], [13.22, 3.42, 1.01], [3.43, 6.6, 10.17], [3.02, 7.4, 13.57], [5.31, 3.45, 5.74], [9.47, 9.19, 3.59], [7.66, 9.8, 9.05], [8.33, 3.11, 9.5], [6.15, 5.33, 13.05], [12.98, 2.93, 4.44], [12.42, 7.83, 5.8], [11.95, 2.78, 8.04], [2.61, 5.89, 6.49], [1.97, 10.05, 4.9], [6.83, 11.6, 11.93], [11.67, 5.45, 10.62], [9.9, 6.8, 8.18], [4.77, 14.15, 13.82], [11.82, 7.97, 13.59], [4.03, 4.42, 1.32], [7.26, 2.6, 1.01], [7.3, 5.8, 2.44], [5.77, 0.48, 3.77], [6.53, 8.5, 13.76], [1.09, 13.62, 13.36], [9.66, 0.08, 9.14], [8.89, 7.06, 6.4], [3.88, 0.11, 7.07], [13.41, 0.03, 2.34], [11.18, 10.31, 11.01], [10.25, 3.71, 13.22], [9.48, 2.26, 5.94], [6.74, 11.73, 1.44], [0.54, 0.7, 8.38], [12.14, 8.77, 10.03], [9.13, 5.64, 1.5], [1.09, 13.77, 4.89], [4.03, 3.23, 8.98], [9.48, 10.43, 14.19], [1.74, 2.87, 5.91], [8.97, 7.43, 11.75], [10.14, 1.86, 2.41], [13.79, 11.4, 7.37], [4.37, 9.6, 10.73], [1.0, 9.91, 11.86], [13.2, 12.8, 10.56], [0.94, 9.84, 1.69], [5.95, 0.27, 10.28], [13.2, 7.82, 3.9], [6.51, 6.68, 9.56], [6.62, 11.17, 5.23], [7.07, 0.21, 6.83], [4.64, 8.65, 7.23], [10.05, 10.58, 6.63], [3.46, 12.44, 2.66], [9.1, 12.97, 3.91], [8.31, 0.72, 12.56], [11.63, 13.94, 5.98]]}}, "density": {"method": "The volume that VASP's r²SCAN+rVV10 gave after the learned potential's quench.", "known_error": "It was about 4% under the measured density in 32 chalcogenide glasses and films.", "g_per_cm3": 2.61}, "thermal_conductivity": {"method": "Calculated by the harmonic theory of Allen and Feldman, in r²SCAN+rVV10 without spin, by our plane-wave PAW DFT code. That relaxed the cell's atoms again at its volume, to 0.003 eV/Å, and found its force constants by perturbation theory, at 300 eV and Γ. They were interpolated to 4×4×4 wavevectors, with the long-ranged forces of the Born charges. A mode's diffusivity sums its couplings to the others by the heat flux, and we gave that sum's delta function a Gaussian's standard deviation of 0.62 meV, which is four spacings of the lower half of the modes. The modes have Bose–Einstein statistics, and the structure is frozen at every temperature. Anharmonicity, the long free paths of sound waves, any electrons' heat and a film's interfaces are left out.", "known_error": "It usually reads low, and it failed its check on changes. For about 35 chalcogenide glasses and films at room temperature, it gave a median of about 0.75 of the measured value, and 0.6 to 1.15 for eight in ten. Most bulk selenides read about 0.7, as did Ge₂Sb₂Te₅, the best-measured film, while one laboratory's films and two Te-rich glasses mostly read high. It followed the changes among bulk Ge–Ga–Se glasses, but among like tellurides it did worse than assuming none. Other temperatures are unchecked, and many such glasses soften or crystallise below 600 K.", "at_300_k_w_per_m_k": 0.224, "along_x_y_and_z_at_300_k_w_per_m_k": [0.272, 0.189, 0.211], "by_temperature_w_per_m_k": {"100 K": 0.172, "150 K": 0.197, "200 K": 0.211, "250 K": 0.219, "300 K": 0.224, "400 K": 0.23, "500 K": 0.233, "600 K": 0.235}}, "dielectric_response": {"method": "Perturbation theory in r²SCAN+rVV10 by our DFT code, on one shifted k-point, with the ions' part from the harmonic modes at Γ. One soft mode can dominate that part in a cell.", "known_error": "These weren't checked against measurements, and defect levels in a quenched cell's gap can inflate them. In 99 chalcogenide cells the electronic constant was a median 6% above that of a method in VASP, and the static one 9%.", "electronic_dielectric_constant": 4.16, "static_dielectric_constant": 5.61, "mean_born_charges_e": {"Ge": 2.45, "S": -1.15}}, "run_times": ["r²SCAN+rVV10 relaxation, perturbation theory with a field and Allen–Feldman sums in our DFT code (100 atoms): 557 s on 16 vCPUs (AMD EPYC)."]}